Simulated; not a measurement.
{"formula": "Na2LaInCl6", "space_group": "R3", "property": "orbital make-up of the electronic states", "method": {"name": "r²SCAN+rVV10, with Löwdin's projections of the states", "program": "our DFT code", "known_error": "In our tests on 61 crystals, our DFT code and VASP agreed within 0.05 eV on a centre and 1 point on a share nine times in ten, but another choice of orbitals often changes a share by 10 to 60% of itself, and typically moves a centre by 0.1 eV, or by 0.3 for an early metal's d and 0.7 for a metal's p."}, "notes": ["Our DFT code projects the states on free atoms' orbitals, made orthogonal by Löwdin's method, and our own script averages over energy, so counts and shares are approximate.", "A shell's centre is the mean energy of the middle 80% of its filled states, over all its element's atoms, and its marks are the means around their 10% and 90% points. Its count includes its share of the bonds, so a formally empty shell has one too.", "Energies are from the valence-band top, and states are counted down to −12 eV, or −17 for La 5d, In 5s, In 5p and Cl 3p. A shell may have gaps between its marks, so its centre is a mean and needn't be a level. Weight in a distant band can pull a mark far out, and the centre too.", "The shares of the highest filled and the lowest empty state are means over any states that are degenerate with them. Those within 0.3 eV can differ, since a flatter band nearby can outweigh that state.", "The rest of the states lies in shells that aren't named, such as most elements' outer s, or in no orbital, as between the atoms. Most metals' empty p shells aren't projected on, so their neighbours' counts and shares take in part of that weight.", "The d shell of La is wide enough to take in part of the neighbours' states, so its weight in the filled states can be too high.", "The f shell of La is empty in the free atom, so its count is mixed in from other states, and its weight in the filled states depends much on the projection.", "r²SCAN puts the empty f levels of La too low, so their share of the lowest empty states can be too high.", "These states are calculated without spin–orbit coupling, which would split In 5p.", "The remaining notes are on the crystal's structure and ground state.", "The gap of a halide in r²SCAN+rVV10 is typically 25 to 35% too narrow, by our tests."], "values": {"filled_shells": {"La 5d": {"electrons_per_atom": 1.5, "centre_eV": null, "lower_mark_eV": null, "upper_mark_eV": -2.2}, "La 4f": {"electrons_per_atom": 0.2, "centre_eV": -2.16, "lower_mark_eV": -3.0, "upper_mark_eV": -1.4}, "In 5s": {"electrons_per_atom": 1.9, "centre_eV": -1.7, "lower_mark_eV": -4.1, "upper_mark_eV": -0.1}, "In 5p": {"electrons_per_atom": 0.7, "centre_eV": null, "lower_mark_eV": null, "upper_mark_eV": -2.1}, "Cl 3p": {"electrons_per_atom": 5.5, "centre_eV": -2.45, "lower_mark_eV": -3.4, "upper_mark_eV": -1.8}}, "shares_within_0.3_eV_of_the_valence_band_top_percent": {"In 5s": 52, "Cl 3p": 42, "La 5d": 2, "La 4f": 1, "the rest": 3}, "shares_within_0.3_eV_of_the_conduction_band_bottom_percent": {"La 4f": 96, "Cl 3p": 1, "In 5p": 1, "La 5d": 1, "the rest": 1}, "shares_of_the_highest_filled_state_percent": {"In 5s": 50, "Cl 3p": 45, "La 5d": 2, "La 4f": 1, "the rest": 3}, "shares_of_the_lowest_empty_state_percent": {"La 4f": 81, "In 5p": 14, "Cl 3p": 1, "the rest": 4}}, "structure": {"cell": {"a": 7.226, "c": 18.887}, "sites": [["Na", "3a", 0, 0, 0], ["Na", "3a", 0, 0, 0.4878], ["La", "3a", 0, 0, 0.6903], ["In", "3a", 0, 0, 0.2121], ["Cl", "9b", 0.0151, 0.3567, 0.7543], ["Cl", "9b", 0.019, 0.5998, 0.2565]], "relaxed_in": "r²SCAN+rVV10", "starting_structure": "a calculated one from the Alexandria database"}, "ground_state": {"method": "r²SCAN+rVV10", "program": "our DFT code", "energy_above_hull_meV_per_atom": 74, "magnetic_order": "none"}, "notes_on_the_results": {"notes": ["Part of La 5d lies far down, among the s bands, which pull its lower mark down to −14.6 eV, and can pull its centre too, which comes out at −4.47 eV, so neither is given as a value.", "Part of In 5p lies far down, among the s bands, which pull its lower mark down to −14.7 eV, and can pull its centre too, which comes out at −4.83 eV, so neither is given as a value."]}, "run_times": {"this_property": ["Our DFT code, r²SCAN+rVV10 single point with density of states (10 atoms, 5×5×5 k-mesh, 10×10×10 k-mesh for the density of states): 62 s on 16 vCPUs (Intel Xeon)."]}}